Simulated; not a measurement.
{"material": "amorphous Si₄O₅N₂", "defect": "O in place of N", "method": "These results are calculated by density functional theory, in the hybrid HSE06 unless a key names another functional. The film is modelled by 6 periodic cells, with no surface, which were chosen from 32 for a low energy, a wide gap and few dangling bonds. First learned NEP potentials quenched them from the melt at about 4 K/ps and a chosen density, with springs against gas molecules, and the learned PET-MAD-S 1.6 annealed those. r²SCAN then aged each by keeping whichever of over 100 local disturbances lowered it, and r²SCAN+rVV10 relaxed it to zero stress. Plain r²SCAN then relaxed its atoms once more. Each site is a random N atom of a cell. The film only relaxes about the defect, and isn't melted or annealed with it, so an impurity that was there during growth may be bonded otherwise. Our plane-wave PAW DFT code relaxed each charge at fixed volume and spin, first in r²SCAN (500 eV) from distorted starts and from the neighbouring charges' structures, and then in HSE06 (450 eV) from the best of those, at the k-point (¼, ¼, ¼), with Γ too for the band edges. Spin–orbit coupling and zero-point motion are left out. Charged cells have Kumagai and Oba's correction, and vertical levels that of Gake et al., both in our own code, with the film's dielectric constants from perturbation theory in r²SCAN, at Γ in one to three of its cells.", "known_error": "In our tests, mostly on vacancies, H and main-group guests in oxides and nitrides, a site's thermodynamic level in HSE06 moved by 0.05 eV in VASP at the same structures (root mean square), by 0.2 in a cell four times as large, and by 0.2 with 60% more starts, which moved a mean of six sites by 0.1. Most hardly moved, and a few by 1 eV or more. Those starts moved HSE06's vertical levels by 0.4 eV, and formation energies in both HSE06 and r²SCAN by 0.2, apart from two sites in Si₃N₄. Where we compared them, HSE06's gaps of such cells lay from about 1.5 eV under measured ones (SiO₂ and AlN) to about 1 over (Nb₂O₅), so whether a level near an edge is in a real film's gap isn't settled.", "check_against_measurements": "We found no measured level of an identified defect in an amorphous nitride. In HSE06, eleven vertical levels in amorphous oxides were 0.9 eV from measured absorption, photoemission and detrapping energies (root mean square), which misses our bar of 0.6, though an absorption also has the attraction that these leave out. The error in a change was 1.2 eV, against 2.1 for predicting none. HSE06's thermodynamic levels in two silicate glasses failed against redox potentials in melts: under 80% of pairs were in order, and changes were worse than predicting none. A melt compensates each charge and these cells don't, and the errors follow the defect's charge, by about 1 eV for each unit.", "warnings": ["Some of these results are doubtful; see the notes after them."], "definitions": "A level is the Fermi level at which two relaxed charges are equal in energy, whatever barrier lies between them. A vertical level keeps the atoms of its first charge, and has no attraction between electron and hole. Each method's edges are its own highest filled and lowest empty levels of the same cell with nothing added. They can be tail states, and they and the film's own traps can lie on the miscoordinated atoms that a fast quench leaves. U is the level at which a charge gains an electron less that at which it loses one. It is given only at sites where every carrier is on or beside the defect, so its mean needn't be the difference of the mean levels. A carrier counts as spread if under about half of it lies in a sphere of 15 atoms' volume. So small a cell can't hold a shallow, hydrogen-like state. A state with no unpaired electron is spin-restricted. Each method has its own state of each charge, which is the lowest that it found, except that one with a spread carrier has to be 0.7 eV lower to count, and one with a carrier trapped elsewhere 0.5 eV. Charges that weren't tried can be lower, as the film itself can trap further carriers. A bond is any contact within 0.45 Å of the covalent radii's sum that no third atom bridges at over 80°. Formation energies have the Fermi level at the method's own valence edge, and exchange atoms with O₂ molecules and N₂ molecules. They leave out what the glass itself gained, where undoing the defect shows a gain.", "charges_tried": ["+1", "0", "−1"], "sites": 6, "levels": [{"charges": "+1/0", "above_valence_edge_in_hse06_ev": {"mean": 3.04, "standard_deviation": 0.42, "sites": 6}, "below_conduction_edge_in_hse06_ev": {"mean": 2.42, "standard_deviation": 0.3, "sites": 6}, "above_valence_edge_by_site_in_hse06_ev": [3.35, 3.37, 2.55, 3.45, 2.54, 2.96], "above_valence_edge_where_all_carriers_are_on_or_beside_the_defect_in_hse06_ev": {"mean": 3.18, "standard_deviation": 0.43, "sites": 4}, "above_valence_edge_in_r2scan_ev": {"mean": 2.29, "standard_deviation": 0.44, "sites": 6}, "notes_on_hse06": ["At 4 of the 6 sites the spin changes on the atoms beside the O, and hardly on the O itself.", "At 2 of the 6 sites a carrier lies mainly on the film's atoms beyond the defect's first neighbours at charge 0, in a trap that the film has anyway or that the defect made."]}, {"charges": "0/−1", "above_valence_edge_in_hse06_ev": {"mean": 3.73, "standard_deviation": 0.64, "sites": 6}, "below_conduction_edge_in_hse06_ev": {"mean": 1.73, "standard_deviation": 0.42, "sites": 6}, "above_valence_edge_by_site_in_hse06_ev": [3.85, 3.79, 2.98, 4.26, 2.98, 4.51], "above_valence_edge_where_all_carriers_are_on_or_beside_the_defect_in_hse06_ev": {"mean": 4.05, "standard_deviation": 0.29, "sites": 2}, "above_valence_edge_in_r2scan_ev": {"mean": 3.1, "standard_deviation": 0.66, "sites": 6}, "notes_on_hse06": ["At 2 of the 6 sites the spin changes on the atoms beside the O, and hardly on the O itself.", "At 2 of the 6 sites a carrier lies mainly on the film's atoms beyond the defect's first neighbours at charge −1, in a trap that the film has anyway or that the defect made.", "At 2 of the 6 sites a carrier lies mainly on the film's atoms beyond the defect's first neighbours at charge 0 and −1, in a trap that the film has anyway or that the defect made."]}], "vertical_levels": [{"from_charge": "+1", "to_charge": "0", "above_valence_edge_in_hse06_ev": {"mean": 5.45, "sites": 1}, "below_conduction_edge_in_hse06_ev": {"mean": 0.5, "sites": 1}, "above_valence_edge_by_site_in_hse06_ev": [5.45, null, null, null, null, null], "notes_on_hse06": ["At 5 of the 6 sites there is no value, as a carrier lay away from the defect, the orbital nearest the gap wasn't the defect's, the changed state wasn't found on it, or a calculation failed. The mean leaves such sites out."]}, {"from_charge": "0", "to_charge": "+1", "above_valence_edge_in_hse06_ev": {"mean": 1.18, "standard_deviation": 0.5, "sites": 4}, "below_conduction_edge_in_hse06_ev": {"mean": 4.31, "standard_deviation": 0.29, "sites": 4}, "above_valence_edge_by_site_in_hse06_ev": [1.54, 1.37, null, 1.37, 0.44, null], "notes_on_hse06": ["At 2 of the 6 sites there is no value, as a carrier lay away from the defect, the orbital nearest the gap wasn't the defect's, the changed state wasn't found on it, or a calculation failed. The mean leaves such sites out."]}, {"from_charge": "0", "to_charge": "−1", "above_valence_edge_in_hse06_ev": {"mean": 5.78, "standard_deviation": 0.5, "sites": 4}, "below_conduction_edge_in_hse06_ev": {"mean": -0.29, "standard_deviation": 0.36, "sites": 4}, "above_valence_edge_by_site_in_hse06_ev": [6.0, 6.05, null, 6.02, 5.03, null], "notes_on_hse06": ["At 3 of the 6 sites it lies within the conduction band.", "At 2 of the 6 sites there is no value, as a carrier lay away from the defect, the orbital nearest the gap wasn't the defect's, the changed state wasn't found on it, or a calculation failed. The mean leaves such sites out."]}, {"from_charge": "−1", "to_charge": "0", "above_valence_edge_in_hse06_ev": {"mean": 1.84, "sites": 1}, "below_conduction_edge_in_hse06_ev": {"mean": 3.76, "sites": 1}, "above_valence_edge_by_site_in_hse06_ev": [null, null, null, 1.84, null, null], "notes_on_hse06": ["At 5 of the 6 sites there is no value, as a carrier lay away from the defect, the orbital nearest the gap wasn't the defect's, the changed state wasn't found on it, or a calculation failed. The mean leaves such sites out."]}], "u_by_charge_in_hse06_ev": {"0": {"mean": 0.66, "standard_deviation": 0.22, "sites": 2}}, "states_in_hse06": [{"charge": "+1", "sites_where_it_is_the_lowest_of_the_charges_tried_somewhere_in_the_gap": 6, "sites_by_unpaired_electrons": {"0": 6}, "bonds_of_the_added_O": {"Si": {"mean_number": 2.7, "mean_length_angstrom": 1.76}}, "formation_energy_in_hse06_ev": {"mean": -4.23, "standard_deviation": 1.09, "sites": 6}, "formation_energy_in_r2scan_ev": {"mean": -3.56, "standard_deviation": 1.07, "sites": 6}}, {"charge": "0", "sites_by_where_its_carriers_lie": {"on or beside the defect": 4, "some trapped elsewhere in the film": 2}, "sites_where_it_is_the_lowest_of_the_charges_tried_somewhere_in_the_gap": 6, "sites_by_unpaired_electrons": {"1": 6}, "sites_by_element_with_most_spin": {"Si": 6}, "the_guests_spin_and_bonds_are_of": "the 4 of these sites with no carrier elsewhere", "spin_on_the_added_O_where_the_state_has_unpaired_electrons": {"mean": 0.09, "standard_deviation": 0.01, "sites": 4}, "bonds_of_the_added_O": {"Si": {"mean_number": 2.0, "mean_length_angstrom": 1.62}}, "formation_energy_in_hse06_ev": {"mean": -1.2, "standard_deviation": 1.24, "sites": 6}, "formation_energy_in_r2scan_ev": {"mean": -1.27, "standard_deviation": 1.25, "sites": 6}}, {"charge": "−1", "sites_by_where_its_carriers_lie": {"some trapped elsewhere in the film": 4, "on or beside the defect": 2}, "sites_where_it_is_the_lowest_of_the_charges_tried_somewhere_in_the_gap": 6, "sites_by_unpaired_electrons": {"0": 6}, "the_guests_spin_and_bonds_are_of": "the 2 of these sites with no carrier elsewhere", "bonds_of_the_added_O": {"Si": {"mean_number": 2.0, "mean_length_angstrom": 1.65}}, "formation_energy_in_hse06_ev": {"mean": 2.53, "standard_deviation": 1.38, "sites": 6}, "formation_energy_in_r2scan_ev": {"mean": 1.83, "standard_deviation": 1.44, "sites": 6}}], "film": {"cells": 6, "atoms_in_a_cell": {"N": 20, "O": 50, "Si": 40}, "atoms_of_all_its_cells_by_number_of_bonds_in_r2scan": {"N": {"2": 3, "3": 117}, "O": {"2": 298, "3": 2}, "Si": {"3": 1, "4": 239}}, "density_in_r2scan_rvv10_g_per_cm3": 2.5, "static_dielectric_constant_in_r2scan": 4.69, "electronic_dielectric_constant_in_r2scan": 2.55, "gap_in_hse06_ev": 5.45, "gap_in_r2scan_ev": 4.48, "cells_found_to_trap_one_hole_stably_with_nothing_added_in_hse06": "6 of 6", "level_of_that_hole_above_valence_edge_in_hse06_ev": {"mean": 0.21, "standard_deviation": 0.18, "sites": 6}, "cells_found_to_trap_one_electron_stably_with_nothing_added_in_hse06": "6 of 6", "level_of_that_electron_above_valence_edge_in_hse06_ev": {"mean": 4.62, "standard_deviation": 0.86, "sites": 6}}, "notes_on_the_results": {"warnings": ["HSE06 often shares a hole between two O in silica, as at five of our six sites of Al there, where spin resonance finds it on one.", "In Si₃N₄, in both HSE06 and r²SCAN, a longer search lowered a few sites of defects in place of N by 2 eV or more, as the network rebonded about them, so these formation energies are the least settled."]}, "run_times": ["a batch of r²SCAN relaxations in our DFT code, 78 runs (110 atoms): 12 to 1,467 s each on 16 vCPUs (AMD EPYC).", "a batch of r²SCAN single points in our DFT code, 6 runs (110 atoms): 8 to 16 s each on 16 vCPUs (AMD EPYC).", "a batch of HSE06 relaxations in our DFT code, 32 runs (2 to 110 atoms): 13 to 780 s each on 16 vCPUs (AMD EPYC).", "a batch of HSE06 single points in our DFT code, 10 runs (110 atoms): 26 to 430 s each on 16 vCPUs (AMD EPYC)."]}